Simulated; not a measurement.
{"formula": "V3PdC", "space_group": "C2/m", "property": "magnetic ground state among collinear orders", "method": {"name": "r²SCAN", "program": "dft", "known_error": "On metals of V to Ni other than oxides and halides in our tests, it told rightly whether a magnet has a net moment or is an antiferromagnet in 82 of 96, made strong magnets' net moments 14% too large on average, and gave moments to 13 of 22 that have no magnetic order. Its competing phases and elements may have used any of our builds. Put on one zero, their energies agreed within 0.13 meV per atom in nine of ten, but about one magnetic run in fifty ended in another state."}, "notes": ["The moments are spins alone, and a site's is that within a sphere whose radius is about 0.4 of its atom's shortest bond.", "A label such as V1 counts that element's sites, in the structure's order.", "Plain r²SCAN's moments in the antiferromagnetic metals that we tested were about right where the measured ones are large, but 1 to 2 μB too high where those are about 2 μB or less. Plain r²SCAN also gives moments, small or large, to many metals that have no magnetic order."], "caution": "Some of these results are doubtful; see the notes after them.", "structure": {"cell": {"a": 8.937, "b": 3.982, "c": 7.806, "beta": 117.48}, "sites": [["V", "4i", 0.1296, 0, 0.1904], ["V", "4i", 0.1359, 0, 0.6754], ["V", "4i", 0.3671, 0, 0.0616], ["Pd", "4i", 0.3765, 0, 0.5622], ["C", "4i", 0.1166, 0, 0.9222]], "relaxed_in": "r²SCAN", "starting_structure": "a calculated one from the Alexandria database"}, "values": {"magnetic_order": "antiferromagnetic", "kind_of_order_is_decided_in_this_method": true, "net_moment_μB_per_formula_unit": 0.0, "site_moments_μB": {"V1": [0.51, -0.51], "V2": [0.84, -0.84], "V3": [0.03, -0.03], "Pd": [0.03, -0.03]}, "list_of_orders": [{"order": "the ground state's order (spins opposed in none of the V2–V2 pairs at 2.68 Å, none of the V1–V2 pairs at 2.75 Å, none of the V1–V1 pairs at 2.80 Å and all of the V1–V2 pairs at 2.98 Å)", "energy_meV_per_magnetic_atom": -17.9}, {"order": "spins opposed in all of the V2–V2 pairs at 2.68 Å, none of the V1–V2 pairs at 2.75 Å, none of the V1–V1 pairs at 2.80 Å and all of the V1–V2 pairs at 2.98 Å", "energy_meV_per_magnetic_atom": -10.0}, {"order": "spins opposed in none of the V2–V2 pairs at 2.68 Å, all of the V1–V2 pairs at 2.75 Å, all of the V1–V1 pairs at 2.80 Å and none of the V1–V2 pairs at 2.98 Å", "energy_meV_per_magnetic_atom": -6.6}, {"order": "parallel spins", "energy_meV_per_magnetic_atom": 0}]}, "ground_state": {"method": "r²SCAN", "program": "dft", "energy_above_hull_meV_per_atom": 108}, "notes_on_the_results": {"notes": ["By their coarse meshes of k-points, the list's energies can be several meV off.", "Spins are parallel out to 2.80 Å, and opposed in all of the V1–V2 pairs at 3.00 Å and in all at 3.76 Å. The spins form alternating (1 0 −1) layers, 3.5 Å apart.", "This is the lowest state found from 13 collinear starts. The list's distances and energies, per magnetic atom, are from rougher runs with fewer k-points, on the structure relaxed from parallel spins. With the two compared states relaxed and with the full k-points, this state lies 20 meV per magnetic atom below parallel spins. The list leaves out further states, from +1.5 up. The atoms that count as magnetic here are 2/3 of the V."]}}